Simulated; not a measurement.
{"formula": "FeBr2", "space_group": "P-3m1", "property": "the electronic and static permittivities, Born charges and optical vibrations at Γ", "method": {"name": "the dielectric response, starting from the crystal as relaxed in r²SCANh", "program": "our DFT code", "run_in": "PBEsol+U", "as_run": ["Perturbation theory here doesn't take r²SCANh with spin, so the crystal was relaxed again in PBEsol+U, with a U of 3.5 eV on Fe. Its cell is then 1.0% smaller, and its gap on the k-mesh is 2.47 eV."], "in_general": "Perturbation theory gives the electronic permittivity and Born charges, without dispersion corrections. Where it can't take the ground state's functional, the crystal is relaxed in another. Harmonic vibrations give the ions' part. Against measurements, r²SCAN's electronic permittivity was typically 5% off (HSE06's 2%), at worst 31% high or 66% low, and the top frequency 3%. Across 120 crystals, r²SCAN's static permittivity was typically 4% off below 20, and 21% above. Our DFT code gives the electrons' response and force constants. A repeat uses VASP. Our own scripts take slopes where VASP gives only forces or Berry phases, impose symmetry and sum rules, find the modes, and apply Gonze and Lee's formulas.", "caveats": ["In our tests on other crystals, without a U, PBEsol's electronic permittivity was typically 10% above measurement, and more at narrow gaps."]}, "notes": ["Our DFT code calculated the response to a field and the vibrations at Γ by perturbation theory in PBEsol+U, for the relaxed crystal, in its magnetic order and averaged over that order's domains."], "values": {"electronic_permittivity": 4.17, "static_permittivity": 6.9, "refractive_index": 2.043, "birefringence": 0.32, "lowest_optical_vibration_at_Γ_in_cm⁻¹": 91, "highest_vibration_at_Γ_without_the_longitudinal_shift_in_cm⁻¹": 215, "highest_vibration_at_Γ_with_the_longitudinal_shift_in_cm⁻¹": 229}, "structure": {"cell": {"a": 3.774, "c": 6.488}, "sites": [["Fe", "1a", 0, 0, 0], ["Br", "2d", "1/3", "2/3", 0.228]], "relaxed_in": "r²SCANh", "starting_structure": "a measured one from the Crystallography Open Database"}, "notes_on_the_results": {"notes": ["Perturbation theory here doesn't take r²SCANh with spin, so the crystal was relaxed again in PBEsol+U, with a U of 3.5 eV on Fe. Its cell is then 1.0% smaller, and its gap on the k-mesh is 2.47 eV. In our tests on other crystals, without a U, PBEsol's electronic permittivity was typically 10% above measurement, and more at narrow gaps.", "Electronic permittivity ε∞, with the ions held: 4.60 in the plane of a and b and 3.33 along c, with a mean of 4.17. Well below the gap and above the vibrations, the mean gives a refractive index of 2.043, and the birefringence is 0.320, with the lower index for a field along c.", "Born charges in e, as means over directions: Fe +2.08 (principal values +1.17, +2.53 and +2.53), Br −1.04 (principal values −1.27, −1.27 and −0.59).", "Static permittivity, with the ions free and the cell held: 8.52 in the plane of a and b and 3.77 along c, with a mean of 6.94. Of the 2.76 that the ions add to the mean, 2.62 comes from the vibration at 157 cm⁻¹ (kinetic energy 74% Fe and 26% Br). The polar vibrations' mean frequency, weighted by what each adds and taken over inverse squares, is 159 cm⁻¹.", "Optical vibrations at Γ, without the longitudinal shift, in cm⁻¹: 91 (×2), 148, 157* (×2), 215*. Those marked * are infrared-active. The lowest one's kinetic energy is 100% Br, and the highest one's 74% Fe and 26% Br. With the field that a long polar wave brings, the highest frequency in any direction is 229 cm⁻¹."]}, "run_times": {"this_calculation": ["Our DFT code, PBEsol+U single point, 4 runs (12 atoms, spin-polarised): from 4 s (18 k-points, light settings) to 7 s (30 k-points) on 4 vCPUs (AMD EPYC), summing to 22 s.", "Our DFT code, PBEsol+U search for the lowest filling of the orbitals, 2 runs (12 atoms, 9 k-points, spin-polarised, light settings): 3 to 11 s each on 4 vCPUs (AMD EPYC).", "Our DFT code, PBEsol+U relaxation, 2 runs (12 atoms, spin-polarised): 11 s (120 k-points, 2 steps) and 28 s (30 k-points, 13 steps) on 16 vCPUs (AMD EPYC).", "Our DFT code, PBEsol+U single point with band energies, 2 runs (12 atoms, 120 k-points, spin-polarised): 13 s (bands at 78 k-points) and 14 s (bands at 20 k-points) on 16 vCPUs.", "Our DFT code, PBEsol+U DFPT Γ-point phonons, permittivity and Born charges with their ground state (12 atoms, 48 k-points, 64-point k-mesh for the field's response in a reduced basis, spin-polarised): 18 min on 16 vCPUs (Intel Xeon).", "Together these used 5.2 vCPU-hours."]}}